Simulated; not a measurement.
{"film": "amorphous SiO₂ with one OH group to six Si", "guest": "Pb", "charge": "+1", "method": "Plane-wave PAW DFT in our DFT code, at Γ, in fixed periodic cells with one added atom of the guest. Many starts were proposed by a learned potential, and r²SCAN found every structure here, with a cutoff of 330 eV, coarse grids and a held total spin. Energies are single points at those structures, with a free spin and the program's search for lower electronic states, in r²SCAN, r²SCAN+rVV10 and PBEsol at 570 eV, and in HSE06 and DD-PBE0 at 510 eV. (The cutoffs are smooth, and the program's warnings quote their upper ends, 10% higher.) Another method may prefer another site, spin or path than r²SCAN's. DD-PBE0 is PBE0 with 1/ε∞ of exact exchange, here 0.47. A full shell with a wide gap was tested for a magnetic state only in r²SCAN. There is no spin–orbit coupling, and no thermal or zero-point term. A cell's highest filled and lowest empty Kohn–Sham levels are given where they lie at the guest, shifted for its images, which can put them outside the gap.", "cells": "The film is modelled by 5 periodic cells, with no surface, which were chosen from 12 for a low energy and a wide gap. Each was built from chosen groups, with no dangling bond, by Wooten, Winer and Weaire's bond switching on our own rough springs, at a chosen 2.15 g/cm³, so its chemistry is assumed, and a deposited film has more defects. The learned potential PET-MAD-S 1.6 then relaxed each, with or without a brief anneal, and kept whichever of 60 or more local disturbances lowered it, and r²SCAN+rVV10 relaxed it to zero stress. This record uses 3 of them.", "check_against_measurements": "This film and charge haven't been checked. In the method's main check, which it missed, singly charged ions' barriers in SiO₂ and As₂Se₃ were about a quarter too low. Six looser comparisons were from 56% too low to 31% too high, and four disputed or doubtful measurements were missed by factors of 2 to 9.", "known_errors": "Cells' barriers scatter by a median 21% of their mean. A missed chain leaves a barrier too high, and a missed site too low. Searched twice as hard from another seed, 11 barriers under 2.8 eV moved by a mean of 7% (37% at worst). Higher ones are usually too high: 11 moved by a mean of 12% (39% at worst), mostly downwards. The RPA, at r²SCAN's structures, differed from 113 full shells' barriers by a mean of 4%, and VASP's r²SCAN from 14 barriers by 1%. In cells four times as large, 9 barriers at charge +1 moved by a mean of 1.4%, and 3 other saddles weren't found again. Real films have rarer and deeper traps, and other defects, than a few small cells do.", "film_alone": {"atoms_in_a_cell": {"Si": 36, "O": 75, "H": 6}, "density_g_per_cm3": 2.2, "r²SCAN_permittivity_at_Γ_as_a_median_of_three_cells": {"static": 3.94, "optical": 2.13}, "gap_at_Γ_eV": {"r²SCAN": 6.36, "r²SCAN+rVV10": 6.23, "PBEsol": 5.64, "HSE06": 7.5, "DD-PBE0": 10.59}}, "definitions": "A cell's barrier is the highest top on the lowest chain of hops found that takes the guest from its lowest site to a site at least 10 Å away, and counts from the lowest site. The search, in r²SCAN, pulled the guest from the low sites in many directions, ran elastic bands between some of them, converged the saddles that mattered, and relaxed to both sides of each. The other methods were run only at the first site and r²SCAN's one or two highest tops, so they can miss their own highest. It's that atom's own barrier, with no field and no other defect. The charge is the whole cell's, and the barrier has no correction for its images. The film's strain energy is that of its atoms as they stand, with the guest taken away, over the untouched film. Its lasting change compares the last site with the first, each emptied and relaxed. Two of the film's atoms count as bonded up to 0.33 Å over their covalent radii's sum, unless both are Si, Ge, B or P and they share two or more N, O or C neighbours. A bond is listed as broken or made only if their distance also changes by over 0.5 Å, and a metal's contacts with metals, Si or Ge aren't listed.", "this_charge's_mean_energy_over_the_stablest_at_mid-gap_eV": {"r²SCAN": 0.0, "HSE06": 0.05}, "mean_barrier_eV": {"r²SCAN": 1.01, "r²SCAN+rVV10": 0.99, "PBEsol": 0.97, "HSE06": 1.06, "DD-PBE0": 1.03}, "methods_spread_percent_of_r²SCAN's": 9, "methods_agree_on_the_cells'_order": true, "rates": {"about": "log₁₀ of the rate a second of such a move, from each method's mean barrier, with an assumed prefactor of 10¹³ a second, no field, and the film and the charge unchanged. An error of 0.2 eV is 1.5 powers of ten at 400 °C.", "100 °C": {"r²SCAN": -0.6, "r²SCAN+rVV10": -0.4, "PBEsol": -0.1, "HSE06": -1.3, "DD-PBE0": -0.9, "r²SCAN's_slowest_and_fastest_cells": [-9.4, 5.1]}, "400 °C": {"r²SCAN": 5.4, "r²SCAN+rVV10": 5.6, "PBEsol": 5.7, "HSE06": 5.1, "DD-PBE0": 5.3, "r²SCAN's_slowest_and_fastest_cells": [0.6, 8.6]}}, "by_cell": {"cell 1": {"search": "316 pulls and 9 bands met 38 sites and 11 converged saddles, in 5,520 force calls, of which the last 3,607 gained little or nothing.", "barrier_eV": {"r²SCAN": 0.58, "r²SCAN+rVV10": 0.58, "PBEsol": 0.57, "HSE06": 0.59, "DD-PBE0": 0.66}, "r²SCAN": {"lowest_site": {"film's_bonds_changed": "none", "neighbours_Å": "O 2.56", "guest's_Bader_charge_e": 0.88, "cell's_moment_μB": 1.0, "guest's_Hirshfeld_moment_μB": 0.76, "highest_filled_level": {"over_the_film's_valence_edge_eV": 2.91, "share_on_the_guest": 0.71}, "lowest_empty_level": {"over_the_film's_valence_edge_eV": 4.6, "share_on_the_guest": 0.65}, "film's_strain_energy_eV": 0.43, "atoms_within_3.6_Å_of_the_guest_xyz": "O 0.92 1.08 2.13; O 1.04 -2.51 0.52; O -2.44 1.04 -0.94; O -0.87 2.70 0.13; H 1.40 1.91 2.05; Si -2.45 2.27 0.15; O 1.19 -1.35 2.86; O 1.15 -2.52 -2.09; O 3.20 1.35 -0.46; O -1.85 -0.53 -2.99"}, "highest_top": {"distance_from_the_lowest_site_Å": 6.7, "film's_bonds_changed_since_then": "none", "neighbours_Å": "O 2.59, O 2.60", "guest's_Bader_charge_e": 0.87, "cell's_moment_μB": 1.0, "guest's_Hirshfeld_moment_μB": 0.78, "highest_filled_level": {"over_the_film's_valence_edge_eV": 2.8, "share_on_the_guest": 0.72}, "lowest_empty_level": {"over_the_film's_valence_edge_eV": 3.75, "share_on_the_guest": 0.64}, "film's_strain_energy_eV": 0.37, "atoms_within_3.6_Å_of_the_guest_xyz": "O -2.37 0.85 -0.61; O 2.20 1.27 -0.56; O 2.57 -0.57 1.38; O -0.85 -2.66 -1.29; Si 3.31 0.55 0.44; Si -3.52 -0.18 -0.04; O -1.25 2.19 -2.55"}, "hops": [{"top_eV": 0.5, "neighbours_at_the_top_Å": "O 2.61, O 2.71", "next_site_eV": 0.24, "neighbours_there_Å": "none (the nearest is O at 2.73)", "guest_moves_Å": 2.6, "film's_largest_move_Å": 0.5, "lesser_sites_passed": 1}, {"top_eV": 0.58, "neighbours_at_the_top_Å": "O 2.48", "next_site_eV": 0.49, "neighbours_there_Å": "O 2.60", "guest_moves_Å": 3.0, "film's_largest_move_Å": 1.0, "lesser_sites_passed": 2}, {"top_eV": 0.58, "top_is": "the highest point of a pull or a band, as no saddle converged", "neighbours_at_the_top_Å": "O 2.70, O 2.72", "next_site_eV": 0.44, "neighbours_there_Å": "O 2.57, O 2.60, O 2.70", "guest_moves_Å": 1.8, "film's_largest_move_Å": 1.0}, {"top_eV": 0.58, "neighbours_at_the_top_Å": "O 2.59, O 2.60", "next_site_eV": 0.37, "neighbours_there_Å": "O 2.61", "guest_moves_Å": 1.9, "film's_largest_move_Å": 0.2}, {"top_eV": 0.53, "neighbours_at_the_top_Å": "O 2.67", "next_site_eV": 0.08, "neighbours_there_Å": "O 2.58, O 2.69, O 2.70", "guest_moves_Å": 4.0, "film's_largest_move_Å": 0.6}], "film's_bonds_changed_at_the_end": "none", "lasting_change_in_the_film_eV": 0.0}}, "cell 2": {"search": "194 pulls and 10 bands met 86 sites and 19 converged saddles, in 5,254 force calls, of which the last 3,865 gained little or nothing.", "barrier_eV": {"r²SCAN": 0.8, "r²SCAN+rVV10": 0.77, "PBEsol": 0.85, "HSE06": 0.87, "DD-PBE0": 0.71}, "r²SCAN": {"lowest_site": {"film's_bonds_changed": "none", "neighbours_Å": "O 2.58, O 2.63", "guest's_Bader_charge_e": 0.89, "cell's_moment_μB": 1.0, "guest's_Hirshfeld_moment_μB": 0.78, "highest_filled_level": {"over_the_film's_valence_edge_eV": 2.8, "share_on_the_guest": 0.71}, "lowest_empty_level": {"over_the_film's_valence_edge_eV": 4.25, "share_on_the_guest": 0.63}, "film's_strain_energy_eV": 0.36, "atoms_within_3.6_Å_of_the_guest_xyz": "O 0.86 2.34 -0.69; O 0.71 -0.14 -2.53; O 0.79 -2.70 0.83; H 1.71 2.39 -0.21; H 1.55 -2.31 1.30; O -0.41 2.08 2.81"}, "highest_top": {"distance_from_the_lowest_site_Å": 8.8, "film's_bonds_changed_since_then": "none", "neighbours_Å": "O 2.47", "guest's_Bader_charge_e": 0.87, "cell's_moment_μB": 1.0, "guest's_Hirshfeld_moment_μB": 0.77, "highest_filled_level": {"over_the_film's_valence_edge_eV": 2.95, "share_on_the_guest": 0.71}, "lowest_empty_level": {"over_the_film's_valence_edge_eV": 4.02, "share_on_the_guest": 0.63}, "film's_strain_energy_eV": 0.46, "atoms_within_3.6_Å_of_the_guest_xyz": "O -1.95 -1.25 -0.85; O 2.73 -0.09 -0.13; O 1.96 0.51 2.26; O -2.36 1.28 1.50; O 2.01 2.38 0.47; Si 2.82 1.08 1.02; O -2.76 1.29 -0.98; O -0.19 -3.03 -1.28; Si -3.15 -0.23 -1.34; O -1.26 3.19 0.07; Si -1.72 -2.89 -0.79; Si -2.60 2.32 0.27"}, "hops": [{"top_eV": 0.55, "neighbours_at_the_top_Å": "O 2.44, O 2.71", "next_site_eV": 0.44, "neighbours_there_Å": "O 2.46, O 2.67", "guest_moves_Å": 1.5, "film's_largest_move_Å": 1.1, "lesser_sites_passed": 1}, {"top_eV": 0.7, "neighbours_at_the_top_Å": "O 2.46, O 2.64", "next_site_eV": 0.32, "neighbours_there_Å": "O 2.58, O 2.64", "guest_moves_Å": 3.7, "film's_largest_move_Å": 1.1, "lesser_sites_passed": 1}, {"top_eV": 0.7, "neighbours_at_the_top_Å": "O 2.65, O 2.67", "next_site_eV": 0.18, "neighbours_there_Å": "O 2.54, O 2.65", "guest_moves_Å": 3.3, "film's_largest_move_Å": 0.8, "lesser_sites_passed": 1}, {"top_eV": 0.7, "neighbours_at_the_top_Å": "O 2.68", "next_site_eV": 0.32, "neighbours_there_Å": "O 2.56, O 2.56", "guest_moves_Å": 3.7, "film's_largest_move_Å": 1.7, "lesser_sites_passed": 1}, {"top_eV": 0.8, "neighbours_at_the_top_Å": "O 2.47", "next_site_eV": 0.51, "neighbours_there_Å": "O 2.67", "guest_moves_Å": 3.8, "film's_largest_move_Å": 0.2, "lesser_sites_passed": 1}, {"top_eV": 0.76, "neighbours_at_the_top_Å": "O 2.50", "next_site_eV": 0.69, "neighbours_there_Å": "O 2.63, O 2.65", "guest_moves_Å": 1.9, "film's_largest_move_Å": 0.2}], "film's_bonds_changed_at_the_end": "none", "lasting_change_in_the_film_eV": -0.03}}, "cell 3": {"search": "378 pulls and 8 bands met 100 sites and 22 converged saddles, in 11,228 force calls, of which the last 3,813 gained little or nothing.", "barrier_eV": {"r²SCAN": 1.66, "r²SCAN+rVV10": 1.63, "PBEsol": 1.49, "HSE06": 1.72, "DD-PBE0": 1.72}, "r²SCAN": {"lowest_site": {"film's_bonds_changed": "none", "neighbours_Å": "O 2.57, O 2.60", "guest's_Bader_charge_e": 0.89, "cell's_moment_μB": 1.0, "guest's_Hirshfeld_moment_μB": 0.74, "highest_filled_level": {"over_the_film's_valence_edge_eV": 3.3, "share_on_the_guest": 0.68}, "lowest_empty_level": {"over_the_film's_valence_edge_eV": 4.96, "share_on_the_guest": 0.61}, "film's_strain_energy_eV": 0.43, "atoms_within_3.6_Å_of_the_guest_xyz": "O -1.28 -2.22 -0.02; O 1.88 -1.05 1.46; O 0.02 2.80 -0.51; O 2.78 0.97 0.24; H -0.82 -2.83 -0.62; O -1.18 -1.58 2.45; O -3.07 0.90 -0.74; O -1.94 2.48 1.13; H 1.99 -1.91 1.91; Si 3.31 -0.30 1.14; Si -0.61 3.38 0.88; Si -1.71 -2.75 1.48"}, "highest_top": {"distance_from_the_lowest_site_Å": 6.4, "film's_bonds_changed_since_then": "none", "neighbours_Å": "O 2.41, O 2.45", "guest's_Bader_charge_e": 0.84, "cell's_moment_μB": 1.0, "guest's_Hirshfeld_moment_μB": 0.71, "highest_filled_level": {"over_the_film's_valence_edge_eV": 3.31, "share_on_the_guest": 0.64}, "lowest_empty_level": {"over_the_film's_valence_edge_eV": 4.44, "share_on_the_guest": 0.53}, "film's_strain_energy_eV": 0.77, "atoms_within_3.6_Å_of_the_guest_xyz": "O 0.09 -1.57 -1.82; O 0.21 2.44 -0.09; O 1.62 -1.00 2.03; O 0.78 -2.89 0.33; O 1.73 1.65 1.85; O -0.29 0.43 3.07; Si 1.32 0.40 2.80; Si -1.33 -1.32 -2.63; O -2.51 -1.56 -1.54; Si 0.82 -2.97 -1.31; O -1.34 0.22 -3.10; Si 1.45 2.93 0.91; Si -1.23 3.12 -0.56; Si 1.27 -2.59 1.87; O -2.47 2.42 0.19"}, "hops": [{"top_eV": 1.16, "top_is": "the highest point of a pull or a band, as no saddle converged", "neighbours_at_the_top_Å": "O 2.52, O 2.67, O 2.69", "next_site_eV": 0.21, "neighbours_there_Å": "O 2.52, O 2.55, O 2.70", "guest_moves_Å": 1.5, "film's_largest_move_Å": 2.1, "lesser_sites_passed": 1}, {"top_eV": 1.0, "neighbours_at_the_top_Å": "O 2.71", "next_site_eV": 0.53, "neighbours_there_Å": "O 2.45, O 2.61, O 2.67", "guest_moves_Å": 3.0, "film's_largest_move_Å": 1.8, "lesser_sites_passed": 2}, {"top_eV": 1.57, "neighbours_at_the_top_Å": "O 2.38, O 2.44, O 2.50", "next_site_eV": 1.07, "neighbours_there_Å": "O 2.36, O 2.51, O 2.53", "guest_moves_Å": 2.4, "film's_largest_move_Å": 1.8}, {"top_eV": 1.66, "neighbours_at_the_top_Å": "O 2.41, O 2.45", "next_site_eV": 0.43, "neighbours_there_Å": "O 2.59, O 2.72", "guest_moves_Å": 5.2, "film's_largest_move_Å": 1.3, "lesser_sites_passed": 3}, {"top_eV": 0.7, "neighbours_at_the_top_Å": "O 2.51", "next_site_eV": 0.2, "neighbours_there_Å": "O 2.56, O 2.61, O 2.68", "guest_moves_Å": 4.0, "film's_largest_move_Å": 0.8}], "film's_bonds_changed_at_the_end": "none", "lasting_change_in_the_film_eV": 0.0}}}, "run_times": ["further relaxations at one charge, in r²SCAN at the searches' cutoff, in our DFT code, 3 runs (118 atoms): 82 to 110 s each on one H100.", "a stretch of the search for hops, in r²SCAN at the searches' cutoff, in our DFT code, 3 runs (118 atoms): 1,198 to 2,540 s each on one H100.", "single points in r²SCAN, with the search for lower states, in our DFT code, 11 runs (117 to 118 atoms): 78 to 693 s each on 8 vCPUs (AMD EPYC 9755).", "single points in r²SCAN, then r²SCAN+rVV10, then PBEsol, with the search for lower states, in our DFT code, 9 runs (118 atoms): 209 to 424 s each on 8 vCPUs (AMD EPYC 9755).", "single points in HSE06, then DD-PBE0, with the search for lower states, in our DFT code, 9 runs (118 atoms): 24 to 61 s each on one H100.", "relaxations of the film with the guest taken out, in r²SCAN at the searches' cutoff, in our DFT code, 3 runs (117 atoms): 155 to 244 s each on 4 vCPUs (AMD EPYC 9755).", "bands that could complete a lower chain, in r²SCAN at the searches' cutoff, in our DFT code (118 atoms): 70 s on one H100."]}